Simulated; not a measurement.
{"formula": "Sr2MgAg2", "space_group": "C2/m", "property": "optical response and colour of a metal", "method": {"name": "r²SCAN", "program": "dft", "known_error": "In our tests on 21 metals, its reflectance near 633 nm missed the measured one by 4 percentage points in the median, but by 19 to 28 in copper, TiN and AuAl₂, and in an earlier test by 38 in VN."}, "notes": ["The spectrum is that of independent particles, without local fields or spin–orbit coupling. The free electrons' damping isn't calculated, but taken as 0.1 eV. The transitions between bands are smeared by 0.1 eV, and their lifetimes, which would smooth peaks and dips, are left out.", "A reflectance is a flat surface's at normal incidence, and the colour is that of its mirror reflection in daylight. They and ε are means over polarisations. The film is free-standing and has that mean ε, and the sunlight is AM1.5G. The sphere is far smaller than the wavelength, and a value for a range is a mean over photon energy.", "r²SCAN puts the filled d bands of Ag too high, so any transitions from them begin too low, in a true metal by some tenths of an eV.", "The lowest plasmon is taken as the first energy at which ε₁ rises through zero with an ε₂ under 2, or under 5 if that zero is sharp. The strongest peak of energy loss can lie far higher."], "structure": {"cell": {"a": 12.765, "b": 4.606, "c": 11.632, "beta": 119.09}, "sites": [["Sr", "4i", 0.0085, 0, 0.1764], ["Sr", "4i", 0.1841, 0, 0.6109], ["Mg", "4i", 0.2752, 0, 0.1194], ["Ag", "4i", 0.3708, 0, 0.9404], ["Ag", "4i", 0.4956, 0, 0.6197]], "relaxed_in": "r²SCAN", "starting_structure": "a calculated one from the Alexandria database"}, "values": {"unscreened_plasma_energy_of_free_electrons_eV": 3.57, "least_unscreened_plasma_energy_over_polarisations_eV": 3.35, "polarisation_of_plasmon_and_onset": "in the direction in which the crystal conducts best", "lowest_plasmon_eV": 4.4, "interband_onset_eV": null, "width_of_clear_window_above_plasmon_eV": 0.0, "reflectance_percent": {"450 nm": 69, "550 nm": 72, "633 nm": 74, "650 nm": 74}, "permittivity_at_633_nm": {"ε1": -12, "ε2": 8.4}, "interband_ε2": {"0.5 eV": 96, "0.75 eV": 52, "1 eV": 31, "1.25 eV": 21, "1.5 eV": 15, "2 eV": 7.7, "3 eV": 2.9, "5 eV": 2.3}, "plasmonic_quality_−ε1/ε2_at_633_nm": 1.4, "colour_CIELAB": {"L*": 88, "a*": 2, "b*": 3, "C*": 3}, "sunlight_absorbed_by_an_opaque_piece_percent": 25, "daylight_through_a_10_nm_film_percent": 46, "width_of_hyperbolic_range_eV": 0.0, "absorption_of_a_small_sphere_in_water_um2_per_um3": {"400 to 700 nm": 41, "700 to 1350 nm": 4.4}, "mean_interband_ε2_from_800_to_2500_nm": 38}, "ground_state": {"method": "r²SCAN", "program": "dft", "energy_above_hull_meV_per_atom": 14, "magnetic_order": "none"}, "notes_on_the_results": {"notes": ["The free electrons' plasma energy is 3.57 eV (3.8 along b, 3.6 at 57° from a and 3.4 at 28° from c). The plasmon is given for light polarised in the direction in which the crystal conducts best. With the transitions between bands, the lowest plasmon lies at 4.40 eV, where that polarisation's ε₁ rises through zero and ε₂, with the free electrons' part, is 1.5.", "Up to 8 eV, the mean ε₂ of the transitions between bands has a local peak of 3.0 at 5.7 eV. For light polarised in the direction in which the crystal conducts best, the ε₂ of the transitions between bands is already over 1 at 0.3 eV, the lowest energy that is looked at, so no onset is given. It is over 1 at the plasmon, so no clear window, in which it would stay under 1, opens there.", "At 633 nm, depending on the polarisation, the reflectance runs from 71 to 78%, a contrast of 7 points.", "Between 0.5 and 5 eV, a small sphere of it in water absorbs with its most prominent peak at 3.49 eV, where its cross-section for each volume is 153 μm² per μm³ and ε is −2.9 + 2.0i for the polarisation that absorbs most. The sphere's plasmon needs ε₁ near −3.5 and a small ε₂.", "From 5.47 eV to 5.90 eV, ε₁ is negative for one polarisation and positive for another, and that is the widest of several such stretches. But to count as hyperbolic it has to be larger in size than ε₂ in both, and no such range is 0.05 eV wide. Within that stretch it comes nearest at 5.70 eV, where ε is −0.32 + 3.1i along b and 0.29 + 2.9i nearly perpendicular to the ab plane."]}, "run_times": {"this_property": ["r²SCAN single point with independent-particle optics (10 atoms, 225 k-points, 170 bands, k·p interpolation between the k-points): 66 s on 16 vCPUs (AMD EPYC)."]}}